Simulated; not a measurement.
{"formula": "TlPuWO6", "space_group": "Imma", "property": "orbital make-up of the electronic states", "method": {"name": "r²SCAN+U (U = 1 eV on Pu and 3 eV on W), with Löwdin's projections of the states", "program": "dft", "known_error": "We haven't tested it with a U on an f shell, and without a U another choice of orbitals often changes a share by 10 to 60% of itself, and typically moves a centre by 0.1 eV, or by 0.3 for an early metal's d and 0.7 for a metal's p."}, "notes": ["The DFT code projects the states on free atoms' orbitals, made orthogonal by Löwdin's method, and our own script averages over energy, so counts and shares are approximate.", "A shell's centre is the mean energy of the middle 80% of its filled states, over all its element's atoms, and its marks are the means around their 10% and 90% points. Its count includes its share of the bonds, so a formally empty shell has one too.", "What a shell has below the lowest energy that is counted, as in the 2s bands of N, O and F, is left out, so its count can be short.", "Energies are from the valence-band top, and states are counted down to −12 eV, or −17 for Tl 6s. A shell may have gaps between its marks, so its centre is a mean and needn't be a level. Weight in a distant band can pull a mark far out, and the centre too.", "The U lowers the filled states of the shell that it acts on and raises the empty ones, so these figures depend on its size.", "In reality the 5f states of Pu are much changed by spin–orbit coupling and by correlation, which are left out, so their figures are only a rough guide.", "The shares of the highest filled and the lowest empty state are means over any states that are degenerate with them. Those within 0.3 eV can differ, since a flatter band nearby can outweigh that state.", "The rest of the states lies in shells that aren't named, such as most elements' outer s, or in no orbital, as between the atoms. Most metals' empty p shells aren't projected on, so their neighbours' counts and shares take in part of that weight.", "The d shell of Pu is wide enough to take in part of the neighbours' states, so its weight in the filled states can be too high.", "These states are calculated without spin–orbit coupling, which would split Tl 6p and W 5d.", "The remaining notes are on the crystal's structure and ground state.", "With spin–orbit coupling a gap in r²SCAN+U is usually too narrow, so it needn't be nearer the real one than the gap without.", "r²SCAN+U can choose the wrong magnetic order, or give one to a crystal that really has none."], "caution": "The crystal's structure or ground state is in some doubt; see the notes after the results.", "values": {"filled_shells": {"Tl 6s": {"electrons_per_atom": 1.9, "centre_eV": -3.49, "lower_mark_eV": -5.0, "upper_mark_eV": -1.7}, "Tl 6p": {"electrons_per_atom": 0.3, "centre_eV": -2.73, "lower_mark_eV": -4.8, "upper_mark_eV": -0.9}, "Pu 6d": {"electrons_per_atom": 1.5, "centre_eV": -3.51, "lower_mark_eV": -5.2, "upper_mark_eV": -1.6}, "Pu 5f": {"electrons_per_atom": 4.6, "centre_eV": -1.84, "lower_mark_eV": -3.4, "upper_mark_eV": -0.3}, "W 5d": {"electrons_per_atom": 2.9, "centre_eV": -4.46, "lower_mark_eV": -5.9, "upper_mark_eV": -2.5}, "O 2p": {"electrons_per_atom": 4.7, "centre_eV": -2.52, "lower_mark_eV": -5.0, "upper_mark_eV": -0.7}}, "shares_within_0.3_eV_of_the_valence_band_top_percent": {"O 2p": 65, "Pu 5f": 31, "W 5d": 1, "the rest": 3}, "shares_within_0.3_eV_of_the_conduction_band_bottom_percent": {"Pu 5f": 83, "O 2p": 7, "W 5d": 6, "Pu 6d": 1, "the rest": 3}, "shares_of_the_highest_filled_state_percent": {"O 2p": 57, "Pu 5f": 40, "the rest": 3}, "shares_of_the_lowest_empty_state_percent": {"Pu 5f": 62, "W 5d": 26, "O 2p": 6, "Pu 6d": 2, "the rest": 4}, "other_spins_edge_below_the_valence_band_top_eV": 0.34, "other_spins_edge_above_the_conduction_band_bottom_eV": 0.63, "top_and_bottom_have_opposite_spins": false}, "structure": {"cell": {"a": 7.376, "b": 7.654, "c": 10.831}, "sites": [["Tl", "4e", 0, 0.25, 0.6659], ["Pu", "4a", 0, 0, 0], ["W", "4c", 0.25, 0.25, 0.25], ["O", "4e", 0, 0.25, 0.2969], ["O", "4e", 0, 0.25, 0.9166], ["O", "16j", 0.2016, 0.0714, 0.1318]], "relaxed_in": "r²SCAN+U (U = 1 eV on Pu and 3 eV on W)", "starting_structure": "a calculated one from the Alexandria database"}, "ground_state": {"method": "r²SCAN+U", "program": "dft", "energy_above_hull_meV_per_atom": 144, "magnetic_order": "ferromagnetic"}, "notes_on_the_results": {"notes": ["The remaining notes are on the crystal's structure and ground state.", "The ground state's moments on plutonium are the spins alone, without the orbital moments that spin–orbit coupling brings. The real moments on plutonium, and their order, may be quite different, or they may vanish.", "The electrons with a U may settle in several states, and this is the lowest that a search found in this cell."]}, "run_times": {"this_property": ["r²SCAN+U single point with density of states (18 atoms, 5×5×5 k-mesh, 11×11×11 k-mesh for the density of states, spin-polarised): 72 s on 16 vCPUs (AMD EPYC)."]}}